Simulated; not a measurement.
{"material": "amorphous Si₂₂Ge₁₉Te₅₉", "family": "selector and phase-change alloys", "design": {"base": "Te", "second": "Ge", "second_percent": 19, "third": "Si", "third_percent": 22, "fourth": null, "fourth_percent": 0}, "nominal_atomic_percent": {"Ge": 19.0, "Si": 22.0, "Te": 59.0}, "method": "One cell of this glass, which learned potentials quenched from the melt and DFT then relaxed. One cell's values scatter about the glass's. The melts were cooled under a load, which was chosen to bring six trial glasses near their measured densities. So fast a quench leaves more disorder than a real glass has, and the composition may really crystallise or unmix. VASP then calculated the cells in r²SCAN+rVV10 at one k-point, without spin. A cell counts as relaxed if no force is over 0.15 eV/Å. A learned potential proposes how the ions follow a strain or a field, and directions in which it slides are pinned. That can leave one cell's modulus a fifth too high. The moduli are Voigt's averages, an upper bound. Neighbours are counted within 0.4 Å of the sum of their covalent radii but not across four-membered rings, and their means are over the atoms. The mean bond length averages each kind of bond's median. The formation energy is from the elements' crystals and molecules, whose runs had their own cutoff and k-meshes, with no correction. The electrons' responses are plain r²SCAN's. The spectrum is of independent electrons on a finer mesh, with the empty bands raised by HSE06's shift. Tauc's line is fitted where α is 100,000 to 400,000 per cm. The index is at 1550 nm, from that spectrum alone. The index leaves out the defects' absorption, below the Tauc gap or under 0.25 eV in r²SCAN. A nearly gapless cell's index can be a fifth from the others'.", "check_against_measurements": {"summary": "Against measurements on chalcogenide films and glasses, this method's mean error, and its root-mean-square error in a change, were: density 3% low and 4% (32 cases, and 1 with no value); Young's modulus 14% low and 20% (32 cases); index 7% high and 11% (18 cases); dielectric constant κ 4% high and 24% (8 cases, and 2 with no value); Tauc gap 22% low and 29% (27 cases). Over amorphous materials of all sorts, they were 1% high and 2% for 50 bond lengths, and 1% high and 13% for 53 coordination numbers. Between like materials the Tauc gap did no better than predicting no change. There were too few cases to judge dielectric constant κ. No formation energy or thermal conductivity was compared.", "properties": {"density": {"bar": "met", "least_change_taken_as_resolved": "10%"}, "Young's modulus": {"bar": "missed, with an error in a change of 20%, against a bar of 13% and 44% for predicting no change", "least_change_taken_as_resolved": "22%"}, "refractive index": {"bar": "missed, with an error in a change of 11%, against a bar of 3.5% and 22% for predicting no change", "least_change_taken_as_resolved": "13%"}, "mean bond length": {"bar": "missed, with an error in a change of 2.7% among films, against a bar of 2% and 22% for predicting no change", "least_change_taken_as_resolved": "4%"}, "mean coordination number": {"bar": "missed, with an error in a change of 13% (15% among films), against a bar of 10% and 69% for predicting no change", "least_change_taken_as_resolved": "17%"}}, "failed": {"Tauc gap, between like materials": "an error in a change of 29%, against a bar of 9% and 24% for predicting no change"}}, "atoms_in_the_cell": {"Ge": 19, "Si": 22, "Te": 59}, "density_g_per_cm3": 4.688, "youngs_modulus_gpa": 19.511, "mean_coordination": 2.78, "mean_bond_length_angstrom": 2.594, "formation_energy_ev_per_atom": 0.048, "refractive_index": 3.512, "tauc_gap_ev": 0.989, "bulk_modulus_gpa": 14.842, "shear_modulus_gpa": 7.616, "hse06_gap_between_levels_at_gamma_ev": 0.52, "failures": ["It gave no response to a field. Its gap in r²SCAN is under 0.25 eV, which is too narrow for a finite field."], "structure_from_the_learned_potential": {"cubic_cell_side_angstrom": 15.049, "positions_angstrom": {"Ge": [[5.481, 9.923, 5.843], [2.456, 0.818, 6.151], [13.031, 7.753, 5.827], [7.574, 6.516, 10.217], [2.228, 11.63, 5.846], [11.303, 11.04, 6.425], [9.194, 1.085, 12.918], [0.519, 12.259, 10.888], [1.396, 7.31, 13.823], [10.528, 5.125, 0.932], [0.431, 0.594, 1.379], [4.756, 4.813, 8.115], [6.287, 3.533, 4.89], [14.898, 5.584, 10.991], [9.136, 0.995, 5.973], [8.731, 7.62, 6.379], [13.945, 10.965, 14.154], [2.448, 4.757, 4.923], [11.372, 2.143, 5.263]], "Si": [[12.681, 9.691, 2.871], [11.924, 12.824, 11.576], [0.887, 2.623, 2.596], [2.617, 8.434, 4.036], [11.472, 0.313, 8.476], [2.021, 14.061, 13.993], [9.469, 13.695, 13.094], [8.392, 8.282, 13.383], [12.214, 2.008, 2.823], [4.057, 12.58, 8.904], [8.48, 1.927, 2.516], [1.163, 4.174, 9.584], [9.268, 10.167, 1.54], [13.384, 11.233, 10.717], [3.546, 6.027, 11.417], [12.511, 14.864, 10.591], [5.366, 14.462, 11.178], [7.396, 11.196, 0.599], [12.587, 3.998, 8.359], [5.978, 9.58, 3.452], [4.925, 2.415, 3.154], [8.526, 5.935, 13.562]], "Te": [[2.114, 5.565, 7.71], [0.913, 13.839, 5.355], [12.266, 4.575, 5.929], [14.278, 9.066, 1.006], [2.259, 13.815, 1.441], [5.047, 7.162, 9.595], [12.855, 0.233, 6.355], [10.933, 5.347, 13.314], [13.779, 3.892, 2.018], [7.33, 9.602, 7.579], [4.516, 7.762, 2.51], [5.773, 11.862, 2.414], [13.198, 11.806, 8.286], [0.118, 0.664, 13.819], [13.726, 10.404, 5.093], [10.435, 8.96, 14.726], [14.63, 2.474, 8.639], [1.684, 11.646, 13.176], [3.796, 0.01, 9.241], [5.375, 5.851, 5.679], [9.526, 12.236, 11.004], [8.331, 8.66, 3.371], [1.911, 11.228, 8.909], [8.845, 8.675, 10.935], [6.369, 1.912, 1.145], [4.122, 0.293, 4.103], [0.609, 2.574, 5.076], [1.545, 7.628, 11.028], [3.076, 3.834, 1.981], [4.011, 6.366, 13.803], [10.981, 8.599, 7.556], [11.048, 11.628, 2.554], [7.161, 4.625, 11.921], [13.335, 14.818, 2.632], [10.445, 2.195, 0.918], [3.071, 3.535, 11.092], [3.358, 8.574, 6.474], [0.813, 6.711, 3.905], [7.862, 5.509, 0.833], [7.529, 13.498, 14.659], [11.751, 1.679, 12.113], [4.904, 12.484, 6.415], [11.665, 7.486, 3.487], [7.288, 1.006, 10.901], [11.752, 13.14, 14.079], [2.043, 10.746, 3.316], [14.839, 5.106, 13.504], [13.373, 9.179, 12.114], [8.678, 4.004, 3.948], [10.491, 2.637, 8.837], [6.284, 9.389, 14.268], [8.553, 5.517, 8.106], [0.064, 14.797, 10.446], [8.78, 14.786, 3.693], [5.651, 11.957, 10.751], [12.701, 6.13, 9.714], [6.824, 1.904, 6.84], [4.231, 0.107, 13.338], [9.38, 14.127, 7.795]]}}, "structure_relaxed_by_dft": {"cubic_cell_side_angstrom": 14.999, "positions_angstrom": {"Ge": [[5.505, 9.941, 5.692], [2.483, 1.421, 6.356], [12.905, 7.63, 5.734], [7.528, 6.514, 10.09], [2.377, 12.134, 6.149], [11.227, 10.964, 6.549], [9.351, 1.103, 12.882], [0.7, 12.243, 10.736], [1.415, 7.217, 13.825], [10.281, 4.803, 1.08], [0.503, 0.429, 1.461], [4.676, 4.903, 7.965], [6.187, 3.465, 4.833], [14.836, 5.478, 10.984], [9.053, 1.033, 6.193], [8.771, 7.502, 6.198], [14.102, 11.08, 14.138], [2.397, 4.825, 4.784], [11.217, 2.081, 5.2]], "Si": [[12.57, 9.692, 2.842], [12.107, 12.788, 11.567], [0.879, 2.528, 2.594], [2.481, 8.595, 4.034], [11.436, 0.314, 8.588], [2.129, 14.043, 13.867], [9.564, 13.65, 12.929], [8.319, 8.191, 13.314], [12.17, 1.807, 2.829], [4.275, 12.444, 8.937], [8.412, 1.626, 2.571], [1.12, 4.169, 9.446], [9.171, 10.178, 1.419], [13.538, 11.175, 10.714], [3.574, 6.0, 11.281], [12.636, 14.846, 10.615], [5.45, 14.472, 11.162], [7.32, 11.206, 0.453], [12.417, 4.001, 8.341], [5.88, 9.72, 3.274], [4.815, 2.357, 3.096], [8.406, 5.856, 13.531]], "Te": [[1.981, 5.664, 7.607], [0.903, 14.191, 6.144], [12.024, 4.563, 5.912], [14.361, 9.207, 1.094], [2.455, 13.688, 1.349], [5.022, 7.242, 9.49], [12.699, 0.228, 6.383], [10.825, 5.237, 13.451], [13.681, 3.682, 1.894], [7.359, 9.518, 7.402], [4.189, 8.14, 2.249], [5.778, 12.023, 2.281], [13.313, 11.661, 8.275], [0.113, 0.571, 13.857], [13.567, 10.314, 5.106], [10.361, 8.933, 14.613], [14.49, 2.475, 8.557], [1.968, 11.655, 12.983], [3.847, 14.903, 9.204], [5.319, 5.863, 5.457], [9.759, 12.127, 10.881], [8.162, 8.668, 3.199], [2.141, 10.986, 8.801], [8.826, 8.633, 10.872], [6.274, 1.487, 1.232], [3.692, 0.405, 4.158], [0.441, 2.755, 5.055], [1.511, 7.556, 11.04], [3.02, 3.798, 1.882], [4.036, 6.251, 13.687], [10.936, 8.466, 7.56], [10.93, 11.615, 2.506], [7.123, 4.597, 11.765], [13.399, 14.589, 2.785], [10.361, 1.803, 0.926], [3.12, 3.493, 10.814], [3.413, 8.583, 6.382], [0.725, 6.815, 3.855], [7.662, 5.292, 0.819], [7.407, 13.383, 14.198], [11.914, 1.751, 12.094], [5.049, 12.514, 6.429], [11.566, 7.443, 3.345], [7.318, 1.074, 10.882], [11.764, 12.957, 14.078], [1.908, 11.063, 3.78], [14.823, 4.977, 13.487], [13.505, 9.197, 12.233], [8.596, 3.802, 3.883], [10.345, 2.6, 8.846], [6.211, 9.292, 14.213], [8.444, 5.436, 7.986], [0.237, 14.8, 10.391], [8.774, 14.586, 3.963], [5.762, 11.934, 10.883], [12.605, 6.081, 9.775], [6.614, 1.847, 6.856], [4.176, 0.361, 13.159], [9.315, 14.059, 7.97]]}}, "run_times": ["melt and quench on a learned NEP in LAMMPS, and an anneal on PET-MAD-S 1.6, 6 runs (100 atoms): 911 to 1,657 s each on 4 vCPUs (AMD EPYC).", "r²SCAN+rVV10 relaxation in VASP, 6 runs (100 atoms): 535 to 2,628 s each on 16 vCPUs (AMD EPYC, Intel Xeon).", "r²SCAN response to a field in VASP, with no result, 2 runs: 86 to 119 s each on 16 vCPUs (AMD EPYC, Intel Xeon).", "r²SCAN+rVV10 elastic constants in VASP, 6 runs (100 atoms): 892 to 1,522 s each on 16 vCPUs (AMD EPYC, Intel Xeon).", "HSE06 levels in VASP, 4 runs (100 atoms): 197 to 262 s each on 16 vCPUs (AMD EPYC).", "r²SCAN optical spectrum in VASP, 4 runs (100 atoms): 642 to 935 s each on 16 vCPUs (AMD EPYC).", "r²SCAN response to a field in VASP, 2 runs (100 atoms): 2,581 to 3,118 s each on 16 vCPUs (AMD EPYC).", "r²SCAN+rVV10 force constants in VASP, 2 runs (100 atoms): 432 to 790 s each on 16 vCPUs (AMD EPYC, Intel Xeon)."]}